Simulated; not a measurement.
{"formula": "Ba(O2)3", "space_group": "C2/c", "property": "electric field gradients and quadrupole couplings", "method": {"name": "r²SCAN", "program": "dft", "known_error": "In our tests on 74 crystals, none a known magnet or with a U, 83 quadrupole couplings lay typically 10% from the measured ones, but small ones can be far off, and in four salts with nearly degenerate d orbitals Fe's Mössbauer splittings were mostly 1.6 to 3 times too large."}, "notes": ["The gradients are for atoms at rest. Vzz is the tensor's principal value of largest size. A coupling is the size of eQVzz/h, for the isotope's tabulated quadrupole moment Q (Stone, IAEA, INDC(NDS)-0833, 2021). A site's number counts its element's sites in the structure's order.", "The gradients are those of the magnetic state, whose order, uneven filling of the orbitals or slight distortion can give a site a gradient or an asymmetry that the structure's symmetry forbids. Where it makes a site's atoms differ, the largest is given. An NQR line leaves out the hyperfine field of that order, which would split it.", "The remaining notes are on the crystal's structure and ground state.", "Where the moments lie on non-metals, the gap in r²SCAN can be far narrower than a hybrid functional's.", "r²SCAN can choose the wrong magnetic order, or give one to a crystal that really has none."], "caution": "Some of these results are doubtful; see the notes after them.", "structure": {"cell": {"a": 9.587, "b": 5.94, "c": 8.001, "beta": 91.49}, "sites": [["Ba", "4e", 0, 0.2202, 0.25], ["O", "8f", 0.0429, 0.4344, 0.9582], ["O", "8f", 0.1601, 0.0601, 0.533], ["O", "8f", 0.2083, 0.1531, 0.6643]], "relaxed_in": "r²SCAN", "starting_structure": "a calculated one from the Materials Project"}, "values": {"sites": {"Ba": {"Vzz_1e21_V_per_m2": -10.6, "asymmetry": 0.49, "isotope": "137Ba", "quadrupole_coupling_size_MHz": 60.4, "highest_NQR_line_MHz": 31.4}, "O1": {"Vzz_1e21_V_per_m2": 21.8, "asymmetry": 0.99, "isotope": "17O", "quadrupole_coupling_size_MHz": 13.5, "highest_NQR_line_MHz": 3.58}, "O2": {"Vzz_1e21_V_per_m2": 19.1, "asymmetry": 0.62, "Vzz_axis": "towards a neighbouring O", "isotope": "17O", "quadrupole_coupling_size_MHz": 11.8, "highest_NQR_line_MHz": 3.34}, "O3": {"Vzz_1e21_V_per_m2": 18.9, "asymmetry": 0.65, "Vzz_axis": "towards a neighbouring O", "isotope": "17O", "quadrupole_coupling_size_MHz": 11.7, "highest_NQR_line_MHz": 3.27}}}, "ground_state": {"method": "r²SCAN", "program": "dft", "energy_above_hull_meV_per_atom": 76, "magnetic_order": "ferromagnetic"}, "notes_on_the_results": {"notes": ["By Löwdin's projections, O1's p orbital along the axis of Vzz holds 1.11 electrons, and the two across it 1.65 each on average; O2's p orbital along the axis of Vzz holds 1.13 electrons, and the two across it 1.60 each on average; O3's p orbital along the axis of Vzz holds 1.14 electrons, and the two across it 1.58 each on average. These counts move charge from anions to cations, so they compare only between sites with like neighbours, and to about 0.03 electron. They can explain a change of tens of percent in a gradient, but no smaller one.", "Where the asymmetry is near 1, Vzz's sign and axis say little.", "The remaining notes are on the crystal's structure and ground state.", "Another structure of this formula, one from the Materials Project in space group Pbca, lies 5 meV per atom below the crystal."]}, "run_times": {"this_property": ["r²SCAN single point with electric field gradients (14 atoms, 180 k-points, spin-polarised): 16 s on 16 vCPUs (AMD EPYC).", "r²SCAN single point (14 atoms, 180 k-points, spin-polarised): 15 s on 16 vCPUs (AMD EPYC).", "Together these used 8.3 vCPU-minutes."]}}